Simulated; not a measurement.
{"film": "Rh", "face": "Rh(111)", "precursor": "Rh(CH2CHCHCH2)Cp", "co_reactants": ["chd"], "abbreviations": {"chd": "1,3-cyclohexadiene, C6H8", "CpH": "cyclopentadiene, C5H6", "Cp": "cyclopentadienyl, C5H5", "C6H6": "benzene, C6H6"}, "about": "A calculated cycle of thermal atomic layer deposition (ALD), in growth on one face of the film itself, so it says nothing of nucleation on another material. Its values are calculated, and use a measurement only where they say so. The precursor and the process may never have been tried, and volatility wasn't calculated. * marks an adsorbed species, (g) a gas and (s) a solid. Formulas show which atoms are joined, and no multiple bonds.", "caveat": "In rev-vdW-DF2's tests of this slab with Cl, CO and an adatom, a finer k-mesh than the energies' moved an energy of adsorption by up to 0.01 eV (0.6%), a wider cell (where the site was the same) by 0.04 eV (2.1%), and more held layers by 0.06 eV (3.0%), where the percentages are of those energies' mean size. The clean slab has no moment in rev-vdW-DF2, but r²SCAN+rVV10 has a magnetic state that is 3 meV an atom lower, which isn't used.", "series": ["Thermal ALD on Rh(111) with chd, in which the metal's precursor changes", "Thermal ALD on Rh(111) from Rh(CH2CHCHCH2)Cp, in which the co-reactant changes", "Thermal ALD from Rh(CH2CHCHCH2)Cp and chd, in which the film or its face changes"], "conditions": "Rh(CH2CHCHCH2)Cp at 10 Pa for 2 s, then chd at 100 Pa for 10 s, each followed by 5 s in vacuum.", "method": {"slab": "The slab was cut from the crystal at rev-vdW-DF2's lattice (a = 3.811 Å), and is 6.6 Å thick, with its lowest 50% of atoms held.", "dft": "Plane-wave PAW DFT in our DFT code. Each adsorbed fragment and each step was calculated alone on a slab about 11 to 14 Å wide. Learned potentials proposed poses and paths, and rev-vdW-DF2 gave the structures and the adsorbates' harmonic vibrations. r²SCAN+rVV10, optB88-vdW and RPBE are single points on those. optB88-vdW is close kin to rev-vdW-DF2, so their agreement shows little. RPBE has no dispersion, and can leave a molecule unbound on those structures, which acts as a false barrier to its landing, so its kinetics means little for bulky precursors.", "network": "The steps were listed by rule: the loss of each ligand, the scissions of small fragments, chosen transfers of H and of ligands, and the ways to volatile products. A step outside that list may be faster. A metal complex or silane that any of our cycles doses is taken only in the pose in which it lands, even where a step makes it on the face. Some have a form that is lower by 0.2 to about 2 eV, so such a step can be far too slow. A larger ligand breaks down only by the one or two routes that a rough search with the learned potential PET-MAD found easiest, and takes H in one order. That choice matters: for one Ru precursor, adding other cycles' carbon fragments cut the growth 7 to 600 times, and the precursor's own deposition thousands of times.", "rates": "Harmonic transition-state theory, on the adsorbates' own modes less a saddle's lowest, with those under 50 cm⁻¹ raised to that, and ideal gases with their full entropy. There's no tunnelling, and equivalent paths count once. Diffusion and a molecule's landing in its adsorbed state are assumed to have no barrier. An atom joins or leaves a solid, with no barrier, as a bare adatom. On a flat face a lone one usually lies well above the solid, so the last ligand may leave more easily at a real step or island. A metal atom can also do so with one of the face's O, as at a kink, and in a further run with one halogen. Either can give etching, which may or may not be real. Where DFT's layers of a compound film's own elements, or of Al or Zn, gather into islands, atoms also pass straight between those and the solids, which can speed etching as well as growth, though a step's values are a lone adatom's. Other atoms first have to leave theirs.", "simulation": "Our own mean-field rate equations, with 15 sites a nm² and nothing fitted to measurements, ran from the clean face for up to 100 cycles. Residues can go on building up for thousands, so even a growth that isn't marked as still changing may later fall, or stop. By-products never return, one with a metal, Si or B but no C or H leaves no faster than its vapour pressure in that functional allows (where it isn't also a reactant, and the calculated solids and 100 Pa of O2 can make it up; RPBE's is often many powers of ten above the others', and can give false etching), and the face keeps its structure. In a cycle, residues stay on top and block the face, and a solid that their chemical potentials favour is only noted. The precursor was also run by itself, on the steps that all its cycles on this face share, and once more with its metal's carbides, nitrides, oxides and phosphides free to grow and one atomic layer of the film within reach. Any carbon of its own can also become graphite, with no barrier, in a third such run, and in no other. In those three its own O, and its N except on a nitride, are crowded as its other fragments are. No other solid has a surface of its own, so the model can miss the growth of an oxide that ends a real window. The cycles ended sooner only where they repeated exactly, or were very slow to integrate. Any others are marked as still changing if their deposit varied by over 5% plus 0.005 atoms a nm² in the last 30, unless they swing. A swing's mean can depend on the time steps. Bare foreign adatoms that are under 1e-20 a site name no solid, unless the face also holds islands of them, or bare carbon chains.", "crowding": "A fragment's binding weakens as in DFT's layers of it, or of one with the same two or more atoms other than H, and steeply beyond the densest, which a small cell can make too sharp for a large ligand. Any other, and NH3, is raised by the layer's spreading pressure times its van der Waals footprint, and if it's volatile by at most its binding. Any attraction in DFT's layers is left out, unless single atoms gather into islands. A gas with a calculated vapour pressure counts as volatile above 1e-4 Pa, a sharp switch that can itself start or stop the growth. Only this cycle's own layers lend their curves, so another cycle on this face may crowd the same fragment differently. A molecule that may lie on top of the layer takes almost no room, so one that evaporates slowly can pile up past a layer. A metal complex's saddle is raised as its reactants are, and any other by the mean of its two sides. There are no hydrogen bonds between unlike species, so NH3 and H2O are hindered too much. In 5678 of our rev-vdW-DF2 calculations of a fragment or a saddle in a layer of another, made after this rule was chosen, the mean rise was 0.52 eV, and 0.80 eV by this rule, whose mean error was 0.50 eV (77% of the rises' mean size). 40% of those layers were of O, CO, Cl or F, and 75% on pure metals. A full layer can jam, since a step's products need their whole size in it, which can give a false lack of growth. Growth can be very sensitive to those sizes: making one residue 7% smaller cut one cycle's a hundredfold, and giving fragments that differ only in H their own sizes, in place of one, moved some onsets by over 200 K, in several functionals alike. The model also assumes that H crowds only H, that bare metal atoms crowd only each other, that a co-reactant's own O, N, halogen, Si, B, Al or Zn species crowd only each other (but for O beside a halide or oxide precursor), and that all the rest crowd each other. In DFT's layers those groups do crowd each other. The assumption stands in for a real layer's defects and for reactions on top of it, so the groups' amounts can add up to more than a real face holds. One further run has a single group. Where a layer was calculated in two cells, and its lone fragment binds more strongly in the wider one than in the narrower, that gain counts as part of the crowding here, also for the fragments that take its curve, and so isn't in the printed steps."}, "checks_against_measurements": ["This model missed our pass mark against published processes (70% of each outcome right, and temperatures within 50 K, better than guessing their median and 75% in order). So did an earlier version, whose cases guided its changes. It ran at its own doses, on flat faces, and is fitted to no case, but wasn't built blind to any. Growth counted, self-limited or not, at any temperature that the paper tried, unless one foreign solid stayed favoured. The figures are rev-vdW-DF2's. Its new cases are too few for a pass. Of 6 processes that grew the metal, it grew it in 3, but all of those are just old cases with one more dose. In 6 that grew an oxide or a nitride, it grew no metal, but nothing else either. For 7 precursors, its temperatures of decomposition were a mean 219 K from the published ones (42% of the absolute temperature; +162 K with its sign), or 120 K (23%; +40 K) if their carbon can become graphite, against 85 K for guessing their median. Many of the published ones are only upper bounds, and one is disputed. On the old cases, which are no test of the changes, it grew the metal in 19 of the 24 that did (RPBE in 4, and rev-vdW-DF2 in 2 if every adsorbate crowds every other), and wrongly in 3 of the 11 that didn't. It was off by 78 K (16%; +58 K) in 18 lowest reported temperatures of growth, against 47 K for guessing, and by 267 K (50%; +255 K) in 8 of decomposition, or 126 K (24%; +37 K) with graphite, against 86 K. Temperatures outside 50 to 650 °C count as those ends, and without graphite 9 of the 15 precursors didn't decompose below 650 °C. Most of the processes that grew the metal burn the ligands of Ru, Rh or Ir, and none confirms the model's growth from a chloride, or of a silicide or an aluminide.", "Against the tabulated enthalpies of 26 whole reactions of 12 precursors (halides, carbonyls and RuO₄), for each molecule of precursor, the mean absolute error was 1.57 eV (47% of the mean size) in rev-vdW-DF2, 1.59 (47%) in r²SCAN+rVV10, 1.94 (57%) in optB88-vdW and 1.76 (52%) in RPBE. Every one was too far uphill in every method, so the methods' spread doesn't show this error. VASP repeated three of them in all but RPBE, and was a further 0.05 to 0.36 eV uphill (2% to 13% of the error). In rev-vdW-DF2, 93 differences between them of over 0.3 eV (5.1 on average) were 15% off, and 95% had the right sign. So rev-vdW-DF2 missed our pass mark (0.5 eV and 15%). For 3 that burn two precursors' ligands, the mean absolute error was 5.53 eV (8.9% of the mean size) in rev-vdW-DF2, 4.46 (7.1%) in r²SCAN+rVV10, 5.67 (9.1%) in optB88-vdW and 4.88 (7.8%) in RPBE. So rev-vdW-DF2 missed our pass mark (the same).", "Against 15 barriers of small molecules on Ru, Rh, Ir and NiAl, derived from measurements (three are those of functionals that match molecular beams, one of them RPBE), the mean absolute error was 0.41 eV (46% of the mean size) in rev-vdW-DF2, 0.50 (55%) in r²SCAN+rVV10, 0.35 (39%) in optB88-vdW and 0.16 (18%) in RPBE. On average rev-vdW-DF2 put the 7 from the gas 0.56 eV (77%) too low, the 5 splittings on the surface 0.29 eV (31%) too low and the 3 recombinations 0.28 eV (22%) too high. In rev-vdW-DF2, 29 differences between them of over 0.2 eV (0.87 on average) were 58% off, and 86% had the right sign. So rev-vdW-DF2 missed our pass mark (0.2 eV and 25%, with differences under 50% off and 85% right in sign). RPBE met it. Trends between faces are barely tested. No measured case had a halogen, a precursor or a large ligand, or was on Mo or a silicide.", "Against 9 binding energies of H, O and small molecules on Ru, Rh and Ir, derived from measurements, the mean absolute error was 0.33 eV (29% of the mean size) in rev-vdW-DF2, 0.49 (43%) in r²SCAN+rVV10, 0.33 (29%) in optB88-vdW and 0.29 (25%) in RPBE. In rev-vdW-DF2, all of them were too strong. RPBE's error is mostly that of NH₃ and two alkanes, which it binds too weakly or not at all. In rev-vdW-DF2, 7 differences between them of over 0.2 eV (0.61 on average) were 25% off, and 100% had the right sign. So rev-vdW-DF2 missed our pass mark (0.2 eV and 25%, with differences under 50% off and 85% right in sign). Trends between faces are barely tested. No measured case had a halogen, a precursor or a large ligand, or was on Mo or a compound."], "this_network": {"fragments": 74, "steps": {"with a saddle": 98, "with an estimated top": 1}, "layers": 9}, "how_steps_are_given": "Each functional's list is the reaction energy and the barrier (electronic, in eV), and log10 of the rate constant per second at 200, 300 and 400 °C. All are for the bare face, and count from reactants that lie apart, so crowding changes them. A rate is the constant times each reactant's coverage, and a landing's is for one site at its dose's pressure. The bonds and the prefactor are rev-vdW-DF2's, and the prefactor goes with the electronic barrier at 300 °C. The lists of fastest steps rank only scissions, chosen transfers and desorption, and not additions or most other reverse steps, which may be faster.", "cycle": {"simulation": "rev-vdW-DF2's at 200 °C", "outcome": "self-limited growth, with solid C favoured", "its last cycle's balance for each Rh atom, to two figures, without traces but with side reactions, which an endless supply of gas can make huge": "Rh(CH2CHCHCH2)Cp(g) + 5e+07 chd(g) → Rh(s) + 13 cyclo[CH2CH2CH2CH2CHCH](g) + 5e+07 C6H6(g) + CpH(g) + 0.18 CH2CHCHCH2(g) + 5e+07 H2(g) + 1.8 CH4(g)", "route": "One closed route along that cycle's net flows, for one unit of Rh. Others run beside it, so its net reaction needn't be the balance.", "net": {"reaction": "Rh(CH2CHCHCH2)Cp(g) + 5/6 chd(g) → Rh(s) + 3/2 C6H6(g) + CpH(g) + 4/3 H2(g)", "electronic energy, and free energy at 200, 300 and 400 °C with each gas at 1 bar, in eV": {"rev-vdW-DF2": [-0.81, -2.29, -2.54, -2.79], "r²SCAN+rVV10": [-0.62, -2.09, -2.34, -2.59], "optB88-vdW": [-0.93, -2.4, -2.65, -2.9], "RPBE": [-0.83, -2.3, -2.55, -2.8]}, "agreement": "The functionals agree on the sign at 300 °C, where they differ by up to 0.31 eV, or 12% of its mean size.", "by_other_methods": {"about": "Enthalpy at 298 K, partly from measurement. The gases and the solid's free atoms are in each method, in Gaussians, with rev-vdW-DF2's vibrations. The atoms condense by their elements' measured enthalpies of sublimation (CRC Handbook, 2000), and a compound forms from its elements in rev-vdW-DF2. It has no spin–orbit coupling, whose lowering of a heavy atom would put deposition further downhill. No rate or simulation uses it. Against the tabulated enthalpies of 12 reductions of gaseous halides and oxides by H₂, the mean absolute error was 0.46 eV (20% of the mean size) in ωB97M-V, 0.55 (23%) in ωB97M(2) and 0.35 (15%) in CCSD(T). So ωB97M-V missed our pass mark (0.5 eV and 15%). On the 26 reactions by which the slabs' methods were checked, the mean absolute error was 0.72 eV (21% of the mean size) in ωB97M-V, 0.85 (25%) in ωB97M(2) and 0.32 (9.4%) in CCSD(T). On the 3 that burn ligands, the mean absolute error was 1.68 eV (2.7% of the mean size) in ωB97M-V, 1.68 (2.7%) in ωB97M(2) and 0.32 (2.1%) in CCSD(T) (on the 1 that gave a value). No scored case had Rh or Ir.", "enthalpy_at_25_°C_eV": {"CCSD(T)": -0.77, "ωB97M-V": -1.29, "ωB97M(2)": -0.58}}}, "doses": [{"dose": "Rh(CH2CHCHCH2)Cp", "sum": "Rh(CH2CHCHCH2)Cp(g) → Rh(s) + CpH(g) + 1/3 CCHCHCCHC* + 2/3 CHCHC* + 4/3 H2(g)", "steps": [{"step": "Rh(CH2CHCHCH2)Cp(g) → Rh(CH2CHCHCH2)(Cp)*", "rev-vdW-DF2": [-2.83, 0.0, 3.7, 3.7, 3.7], "r²SCAN+rVV10": [-3.29, 0.0, 3.7, 3.7, 3.7], "optB88-vdW": [-2.8, 0.0, 3.7, 3.7, 3.7], "RPBE": [-0.57, 0.0, 3.7, 3.7, 3.5]}, {"step": "Rh(CH2CHCHCH2)(Cp)* → Rh(CH2CHCCH2)(Cp)* + H*", "times": "2/3", "rev-vdW-DF2": [-0.63, 0.65, 7.0, 7.9, 8.6], "r²SCAN+rVV10": [-0.63, 0.6, 7.5, 8.3, 8.9], "optB88-vdW": [-0.59, 0.76, 5.8, 6.9, 7.8], "RPBE": [-0.62, 0.89, 4.5, 5.9, 6.8], "bonds_at_the_saddle": "C–H 1.49 Å", "log10_prefactor": 13.6}, {"step": "Rh(CH2CHCHCH2)(Cp)* → Rh(CH2CHCHCH)(Cp)* + H*", "times": "1/3", "note": "Its top is the highest of several saddles.", "rev-vdW-DF2": [-0.66, 0.63, 7.7, 8.6, 9.2], "r²SCAN+rVV10": [-0.72, 0.57, 8.3, 9.0, 9.6], "optB88-vdW": [-0.61, 0.76, 6.3, 7.4, 8.1], "RPBE": [-0.7, 0.95, 4.3, 5.7, 6.7], "bonds_at_the_saddle": "C–H 1.59 Å", "log10_prefactor": 14.1}, {"step": "Rh(CH2CHCCH2)(Cp)* → Rh(Cp)* + CH2CHCCH2*", "times": "2/3", "rev-vdW-DF2": [0.05, 0.11, 11.7, 11.8, 12.0], "r²SCAN+rVV10": [-0.02, 0.09, 11.9, 12.0, 12.2], "optB88-vdW": [0.06, 0.1, 11.7, 11.9, 12.0], "RPBE": [-0.19, 0.08, 12.0, 12.1, 12.2], "bonds_at_the_saddle": "Rh–C 2.56 Å", "log10_prefactor": 12.8}, {"step": "Rh(CH2CHCHCH)(Cp)* → Rh(Cp)* + CH2CHCHCH*", "times": "1/3", "rev-vdW-DF2": [0.02, 0.17, 11.4, 11.6, 11.8], "r²SCAN+rVV10": [-0.01, 0.16, 11.4, 11.7, 11.9], "optB88-vdW": [0.01, 0.2, 11.1, 11.4, 11.6], "RPBE": [-0.16, 0.16, 11.5, 11.7, 11.9], "bonds_at_the_saddle": "Rh–C 2.63 Å", "log10_prefactor": 13.1}, {"step": "Rh(Cp)* → Rh* + (Cp)*", "note": "Its top is the highest of several saddles.", "rev-vdW-DF2": [0.07, 0.71, 4.7, 5.9, 6.7], "r²SCAN+rVV10": [0.01, 0.66, 5.2, 6.3, 7.1], "optB88-vdW": [0.13, 0.76, 4.1, 5.4, 6.3], "RPBE": [0.69, 1.3, -1.6, 0.7, 2.3], "bonds_at_the_saddle": "Rh–C 2.08 Å", "log10_prefactor": 12.1}, {"step": "CH2CHCCH2* → CH2CCHCH* + H*", "times": "2/3", "rev-vdW-DF2": [-0.09, 0.46, 9.4, 10.1, 10.5], "r²SCAN+rVV10": [-0.22, 0.38, 10.3, 10.8, 11.1], "optB88-vdW": [0.02, 0.58, 8.2, 9.0, 9.7], "RPBE": [0.04, 0.59, 8.0, 8.9, 9.5], "bonds_at_the_saddle": "C–H 1.58 Å", "log10_prefactor": 14.1}, {"step": "CH2CHCHCH* → CH2CHCHC* + H*", "times": "1/3", "rev-vdW-DF2": [-0.17, 0.39, 10.1, 10.7, 11.1], "r²SCAN+rVV10": [-0.27, 0.33, 10.7, 11.2, 11.5], "optB88-vdW": [-0.09, 0.47, 9.2, 9.9, 10.4], "RPBE": [-0.13, 0.43, 9.6, 10.2, 10.7], "bonds_at_the_saddle": "C–H 1.56 Å", "log10_prefactor": 14.1}, {"step": "CH2CCHCH* → CHCHCCH* + H*", "times": "2/3", "rev-vdW-DF2": [-0.06, 0.53, 8.3, 9.1, 9.7], "r²SCAN+rVV10": [-0.08, 0.55, 8.2, 9.0, 9.6], "optB88-vdW": [0.01, 0.61, 7.6, 8.5, 9.2], "RPBE": [0.0, 0.59, 7.8, 8.7, 9.3], "bonds_at_the_saddle": "C–H 1.55 Å", "log10_prefactor": 13.8}, {"step": "CH2CHCHC* → CHCHCHC* + H*", "times": "1/3", "rev-vdW-DF2": [-0.03, 0.61, 7.8, 8.7, 9.3], "r²SCAN+rVV10": [-0.11, 0.59, 8.1, 8.9, 9.5], "optB88-vdW": [0.13, 0.73, 6.5, 7.6, 8.4], "RPBE": [0.15, 0.76, 6.3, 7.4, 8.2], "bonds_at_the_saddle": "C–H 1.62 Å", "log10_prefactor": 14.1}, {"step": "CHCHCCH* → CHCHC* + CH*", "times": "2/3", "rev-vdW-DF2": [-0.13, 1.22, 0.6, 2.8, 4.4], "r²SCAN+rVV10": [-0.24, 1.26, 0.2, 2.5, 4.1], "optB88-vdW": [-0.07, 1.28, 0.1, 2.4, 4.0], "RPBE": [-0.09, 1.25, 0.4, 2.6, 4.2], "bonds_at_the_saddle": "C–C 1.87 Å", "log10_prefactor": 13.6}, {"step": "CHCHCHC* → CCHCHC* + H*", "times": "1/3", "rev-vdW-DF2": [-0.25, 0.33, 10.8, 11.2, 11.5], "r²SCAN+rVV10": [-0.31, 0.3, 11.0, 11.4, 11.7], "optB88-vdW": [-0.21, 0.38, 10.2, 10.7, 11.1], "RPBE": [-0.23, 0.36, 10.4, 10.9, 11.3], "bonds_at_the_saddle": "C–H 1.57 Å", "log10_prefactor": 14.1}, {"step": "CCHCHC* + CH* → CHCCHCHC*", "times": "1/3", "rev-vdW-DF2": [0.42, 1.25, -0.3, 2.0, 3.7], "r²SCAN+rVV10": [0.61, 1.41, -2.0, 0.6, 2.5], "optB88-vdW": [0.27, 1.16, 0.6, 2.8, 4.4], "RPBE": [0.22, 1.1, 1.2, 3.3, 4.8], "bonds_at_the_saddle": "C–C 2.35 Å", "log10_prefactor": 13.0}, {"step": "CH* → C* + H*", "times": "1/3", "rev-vdW-DF2": [0.28, 1.03, 3.5, 5.2, 6.4], "r²SCAN+rVV10": [0.17, 0.98, 3.9, 5.6, 6.8], "optB88-vdW": [0.35, 1.09, 2.8, 4.6, 5.9], "RPBE": [0.37, 1.1, 2.7, 4.5, 5.9], "bonds_at_the_saddle": "C–H 1.61 Å", "log10_prefactor": 14.2}, {"step": "(Cp)* + H* → CpH*", "rev-vdW-DF2": [0.63, 0.9, 3.4, 5.1, 6.3], "r²SCAN+rVV10": [0.73, 0.96, 2.8, 4.7, 5.9], "optB88-vdW": [0.55, 0.93, 3.2, 4.9, 6.2], "RPBE": [0.53, 0.89, 3.6, 5.3, 6.4], "bonds_at_the_saddle": "C–H 1.48 Å", "log10_prefactor": 13.1}, {"step": "CpH* → CpH(g)", "rev-vdW-DF2": [2.29, 2.29, -6.0, -1.8, 1.1], "r²SCAN+rVV10": [2.66, 2.66, -9.9, -5.1, -1.7], "optB88-vdW": [2.19, 2.19, -4.9, -1.0, 1.8], "RPBE": [0.8, 0.8, 9.9, 11.3, 12.2], "log10_prefactor": 18.3}, {"step": "CHCCHCHC* + C* → CCHCHCCHC*", "times": "1/3", "rev-vdW-DF2": [-0.24, 1.1, 1.0, 3.1, 4.5], "r²SCAN+rVV10": [-0.23, 1.2, -0.1, 2.2, 3.8], "optB88-vdW": [-0.16, 1.07, 1.3, 3.3, 4.7], "RPBE": [-0.08, 1.08, 1.2, 3.2, 4.7], "bonds_at_the_saddle": "C–C 2.15 Å", "log10_prefactor": 12.7}, {"step": "2 H* → H2*, with no saddle by assumption", "times": "4/3", "note": "Many starts of H2* fell apart as they relaxed on the learned potential PET-MAD, so the simulation lets it split and rejoin with no saddle, beside any path that has one. DFT didn't test that.", "reaction_energy_eV": {"rev-vdW-DF2": 0.57, "r²SCAN+rVV10": 0.62, "optB88-vdW": 0.53, "RPBE": 0.53}}, {"step": "H2* → H2(g)", "times": "4/3", "rev-vdW-DF2": [0.47, 0.47, 9.4, 10.2, 10.7], "r²SCAN+rVV10": [0.65, 0.65, 7.4, 8.6, 9.3], "optB88-vdW": [0.39, 0.39, 10.3, 10.9, 11.3], "RPBE": [0.22, 0.22, 12.0, 12.3, 12.6], "log10_prefactor": 14.3}, {"step": "Rh* → Rh(s)", "reaction_energy_eV": {"rev-vdW-DF2": -1.55, "r²SCAN+rVV10": -1.62, "optB88-vdW": -1.47, "RPBE": -1.36}}]}, {"dose": "chd", "sum": "5/6 chd(g) + 1/3 CCHCHCCHC* + 2/3 CHCHC* → 3/2 C6H6(g)", "steps": [{"step": "chd(g) → chd*", "times": "5/6", "rev-vdW-DF2": [-2.4, 0.0, 5.0, 4.9, 4.9], "r²SCAN+rVV10": [-2.81, 0.0, 5.0, 4.9, 4.9], "optB88-vdW": [-2.3, 0.0, 5.0, 4.9, 4.9], "RPBE": [-0.7, 0.0, 5.0, 4.9, 4.9]}, {"step": "chd* → cyclo[CH2CHCHCHCHCH]* + H*", "times": "5/6", "rev-vdW-DF2": [-0.62, 0.29, 10.2, 10.7, 11.1], "r²SCAN+rVV10": [-0.73, 0.28, 10.3, 10.8, 11.1], "optB88-vdW": [-0.52, 0.32, 9.9, 10.4, 10.8], "RPBE": [-0.45, 0.31, 10.0, 10.5, 10.9], "bonds_at_the_saddle": "C–H 1.14 Å", "log10_prefactor": 13.3}, {"step": "cyclo[CH2CHCHCHCHCH]* → C6H6* + H*", "times": "5/6", "rev-vdW-DF2": [-0.6, 0.34, 10.4, 10.8, 11.2], "r²SCAN+rVV10": [-0.66, 0.33, 10.4, 10.9, 11.2], "optB88-vdW": [-0.53, 0.43, 9.5, 10.1, 10.5], "RPBE": [-0.47, 0.44, 9.3, 10.0, 10.4], "bonds_at_the_saddle": "C–H 1.51 Å", "log10_prefactor": 13.8}, {"step": "CHCHC* → CHC* + CH*", "times": "1/3", "rev-vdW-DF2": [-0.07, 1.14, 2.0, 4.1, 5.5], "r²SCAN+rVV10": [-0.16, 1.19, 1.5, 3.6, 5.1], "optB88-vdW": [0.0, 1.17, 1.7, 3.8, 5.2], "RPBE": [-0.01, 1.18, 1.6, 3.7, 5.2], "bonds_at_the_saddle": "C–C 2.00 Å", "log10_prefactor": 14.1}, {"step": "CH* → C* + H*", "times": "1/3", "values": "as above"}, {"step": "CHCHC* + C* → CCHCHC*", "times": "1/3", "rev-vdW-DF2": [-0.54, 0.99, 2.3, 4.2, 5.5], "r²SCAN+rVV10": [-0.39, 1.15, 0.7, 2.8, 4.3], "optB88-vdW": [-0.56, 1.0, 2.2, 4.1, 5.4], "RPBE": [-0.59, 0.99, 2.4, 4.2, 5.5], "bonds_at_the_saddle": "C–C 2.08 Å", "log10_prefactor": 12.9}, {"step": "CCHCHC* + CHC* → CCHCHCCHC*", "times": "1/3", "rev-vdW-DF2": [-0.28, 1.18, 0.5, 2.7, 4.2], "r²SCAN+rVV10": [-0.19, 1.28, -0.6, 1.8, 3.5], "optB88-vdW": [-0.33, 1.18, 0.5, 2.7, 4.3], "RPBE": [-0.28, 1.21, 0.1, 2.4, 4.0], "bonds_at_the_saddle": "C–C 1.95 Å", "log10_prefactor": 13.1}, {"step": "CCHCHCCHC* + H* → CCHCHCHCHC*", "times": "2/3", "rev-vdW-DF2": [-0.15, 0.73, 5.9, 7.3, 8.2], "r²SCAN+rVV10": [-0.08, 0.88, 4.3, 6.0, 7.1], "optB88-vdW": [-0.28, 0.64, 6.8, 8.0, 8.9], "RPBE": [-0.29, 0.53, 8.0, 9.0, 9.7], "bonds_at_the_saddle": "C–H 1.54 Å", "log10_prefactor": 13.7}, {"step": "CCHCHCHCHC* → cyclo[CCCHCHCHCH]*", "times": "2/3", "rev-vdW-DF2": [0.56, 1.33, 0.2, 2.7, 4.5], "r²SCAN+rVV10": [0.77, 1.55, -2.1, 0.8, 2.9], "optB88-vdW": [0.36, 1.2, 1.7, 3.9, 5.5], "RPBE": [0.05, 0.85, 5.3, 6.9, 8.1], "bonds_at_the_saddle": "C–C 1.95 Å", "log10_prefactor": 14.4}, {"step": "cyclo[CCCHCHCHCH]* + H* → cyclo[CCHCHCHCHCH]*", "times": "2/3", "rev-vdW-DF2": [-0.38, 0.65, 6.0, 7.3, 8.1], "r²SCAN+rVV10": [-0.47, 0.68, 5.7, 7.0, 7.9], "optB88-vdW": [-0.28, 0.65, 6.0, 7.2, 8.1], "RPBE": [0.12, 0.68, 5.7, 7.0, 7.9], "bonds_at_the_saddle": "C–H 1.47 Å", "log10_prefactor": 13.0}, {"step": "cyclo[CCHCHCHCHCH]* + H* → C6H6*", "times": "2/3", "rev-vdW-DF2": [-0.63, 0.49, 8.0, 9.0, 9.6], "r²SCAN+rVV10": [-0.56, 0.54, 7.5, 8.5, 9.3], "optB88-vdW": [-0.72, 0.5, 8.0, 9.0, 9.6], "RPBE": [-0.7, 0.51, 7.9, 8.9, 9.6], "bonds_at_the_saddle": "C–H 1.72 Å", "log10_prefactor": 13.3}, {"step": "C6H6* → C6H6(g)", "times": "3/2", "rev-vdW-DF2": [2.39, 2.39, -7.8, -3.4, -0.4], "r²SCAN+rVV10": [2.81, 2.81, -12.3, -7.1, -3.5], "optB88-vdW": [2.21, 2.21, -5.9, -1.8, 1.0], "RPBE": [0.61, 0.61, 11.1, 12.2, 13.0], "log10_prefactor": 17.6}]}]}, "competing_reactions": {"fastest_steps_of_each_reactant_and_ligand": {"Rh(CH2CHCHCH2)(Cp)*": [{"step": "Rh(CH2CHCHCH2)(Cp)* → Rh(CH2CHCHCH2)* + (Cp)*", "rev-vdW-DF2": [-0.59, 0.0, 12.3, 12.3, 12.3], "r²SCAN+rVV10": [-0.69, 0.0, 12.3, 12.3, 12.3], "optB88-vdW": [-0.6, 0.0, 12.5, 12.5, 12.4], "RPBE": [-0.5, 0.0, 12.6, 12.6, 12.5], "bonds_at_the_saddle": "Rh–C 2.68 Å", "log10_prefactor": 12.3}, {"step": "Rh(CH2CHCHCH2)(Cp)* → Rh(cyclo[CCHCHCHCH])(CH2CHCHCH2)* + H*", "rev-vdW-DF2": [-0.86, 0.54, 8.0, 8.8, 9.4], "r²SCAN+rVV10": [-1.03, 0.54, 7.9, 8.8, 9.3], "optB88-vdW": [-0.76, 0.58, 7.6, 8.4, 9.1], "RPBE": [-0.59, 0.69, 6.4, 7.4, 8.2], "bonds_at_the_saddle": "C–H 1.60 Å", "log10_prefactor": 13.5}, {"step": "Rh(CH2CHCHCH2)(Cp)* → Rh(CH2CHCHCH)(Cp)* + H*", "values": "as above"}, {"step": "Rh(CH2CHCHCH2)(Cp)* → Rh(CH2CHCHCH2)Cp(g)", "rev-vdW-DF2": [2.83, 2.83, -12.5, -7.3, -3.7], "r²SCAN+rVV10": [3.29, 3.29, -17.4, -11.3, -7.1], "optB88-vdW": [2.8, 2.8, -12.2, -7.0, -3.4], "RPBE": [0.57, 0.57, 11.6, 12.6, 13.1], "log10_prefactor": 17.6}], "chd*": [{"step": "chd* → cyclo[CH2CHCHCHCHCH]* + H*", "values": "as above"}, {"step": "chd* → chd(g)", "rev-vdW-DF2": [2.4, 2.4, -7.2, -2.7, 0.4], "r²SCAN+rVV10": [2.81, 2.81, -11.5, -6.3, -2.7], "optB88-vdW": [2.3, 2.3, -6.1, -1.9, 1.1], "RPBE": [0.7, 0.7, 11.0, 12.2, 13.1], "log10_prefactor": 18.4}], "CH2CHCHCH2*": [{"step": "CH2CHCHCH2* → CH2CHCCH2* + H*", "rev-vdW-DF2": [-0.04, 0.43, 9.8, 10.3, 10.7], "r²SCAN+rVV10": [-0.06, 0.43, 9.8, 10.3, 10.7], "optB88-vdW": [0.06, 0.53, 8.7, 9.5, 10.0], "RPBE": [0.1, 0.58, 8.2, 9.0, 9.6], "bonds_at_the_saddle": "C–H 1.61 Å", "log10_prefactor": 14.1}, {"step": "CH2CHCHCH2* → CH2CHCHCH* + H*", "rev-vdW-DF2": [-0.11, 0.5, 8.8, 9.5, 10.0], "r²SCAN+rVV10": [-0.14, 0.5, 8.7, 9.4, 9.9], "optB88-vdW": [-0.01, 0.6, 7.7, 8.6, 9.2], "RPBE": [0.05, 0.65, 7.2, 8.1, 8.8], "bonds_at_the_saddle": "C–H 1.59 Å", "log10_prefactor": 13.8}, {"step": "CH2CHCHCH2* → CH2CHCHCH2(g)", "rev-vdW-DF2": [2.32, 2.32, -6.1, -2.0, 1.0], "r²SCAN+rVV10": [2.73, 2.73, -10.5, -5.5, -2.1], "optB88-vdW": [2.23, 2.23, -5.2, -1.1, 1.7], "RPBE": [0.99, 0.99, 8.0, 9.7, 10.9], "log10_prefactor": 18.4}], "(Cp)*": [{"step": "(Cp)* → cyclo[CCHCHCHCH]* + H*", "rev-vdW-DF2": [0.69, 1.13, 2.8, 4.7, 6.0], "r²SCAN+rVV10": [0.66, 1.16, 2.6, 4.5, 5.9], "optB88-vdW": [0.74, 1.19, 2.3, 4.2, 5.6], "RPBE": [0.74, 1.19, 2.3, 4.2, 5.6], "bonds_at_the_saddle": "C–H 1.71 Å", "log10_prefactor": 14.7}, {"step": "(Cp)* → CHCHCHCHCH*", "rev-vdW-DF2": [0.36, 1.14, 1.6, 3.6, 5.0], "r²SCAN+rVV10": [0.31, 1.17, 1.3, 3.3, 4.8], "optB88-vdW": [0.44, 1.2, 0.9, 3.0, 4.5], "RPBE": [0.47, 1.23, 0.6, 2.8, 4.3], "bonds_at_the_saddle": "C–C 1.99 Å", "log10_prefactor": 13.6}]}, "the_precursor_alone": {"about": "One dose and purge of the precursor on the clean face at 400 °C, in rev-vdW-DF2's simulation.", "gases_given_off_less_taken_up_per_nm2": {"H2(g)": 5.2, "Rh(CH2CHCHCH2)Cp(g)": -1.8, "CpH(g)": 0.04, "CH2CHCHCH2(g)": 0.021}, "left_on_each_nm2": {"CCHCHCHC*": 1.8, "CCHCHC*": 1.7}, "one_of_its_routes": "Rh(CH2CHCHCH2)Cp(g) → Rh(s) + CCHCHCHC* + CCHCHC* + 3 H2(g)", "steps": [{"step": "Rh(CH2CHCHCH2)Cp(g) → Rh(CH2CHCHCH2)(Cp)*", "values": "as above"}, {"step": "Rh(CH2CHCHCH2)(Cp)* → Rh(CH2CHCHCH2)* + (Cp)*", "values": "as above"}, {"step": "(Cp)* → CHCHCHCHCH*", "values": "as above"}, {"step": "Rh(CH2CHCHCH2)* → Rh(CH2CHCHCH)* + H*", "rev-vdW-DF2": [-0.21, 0.44, 9.5, 10.0, 10.4], "r²SCAN+rVV10": [-0.3, 0.39, 10.0, 10.5, 10.8], "optB88-vdW": [-0.1, 0.59, 7.9, 8.7, 9.3], "RPBE": [0.11, 0.63, 7.4, 8.3, 8.9], "bonds_at_the_saddle": "C–H 1.60 Å", "log10_prefactor": 13.9}, {"step": "Rh(CH2CHCHCH)* → Rh* + CH2CHCHCH*", "rev-vdW-DF2": [0.23, 0.53, 7.6, 8.6, 9.2], "r²SCAN+rVV10": [0.28, 0.53, 7.5, 8.5, 9.2], "optB88-vdW": [0.24, 0.55, 7.3, 8.3, 9.0], "RPBE": [0.22, 0.6, 6.8, 7.9, 8.6], "bonds_at_the_saddle": "Rh–C 2.73 Å", "log10_prefactor": 13.2}, {"step": "CHCHCHCHCH* → CHCHCHCHC* + H*", "rev-vdW-DF2": [-0.25, 0.33, 10.6, 11.1, 11.4], "r²SCAN+rVV10": [-0.31, 0.31, 10.8, 11.2, 11.5], "optB88-vdW": [-0.2, 0.38, 10.0, 10.6, 11.0], "RPBE": [-0.22, 0.37, 10.2, 10.7, 11.1], "bonds_at_the_saddle": "C–H 1.57 Å", "log10_prefactor": 13.9}, {"step": "CHCHCHCHC* → CCHCHCHC* + H*", "rev-vdW-DF2": [-0.23, 0.39, 10.6, 11.1, 11.6], "r²SCAN+rVV10": [-0.3, 0.35, 11.0, 11.5, 11.9], "optB88-vdW": [-0.21, 0.42, 10.2, 10.8, 11.3], "RPBE": [-0.27, 0.37, 10.8, 11.3, 11.7], "bonds_at_the_saddle": "C–H 1.50 Å", "log10_prefactor": 14.5}, {"step": "CH2CHCHCH* → CH2CHCHC* + H*", "values": "as above"}, {"step": "CH2CHCHC* → CHCHCHC* + H*", "values": "as above"}, {"step": "CHCHCHC* → CCHCHC* + H*", "values": "as above"}, {"step": "2 H* → H2*, with no saddle by assumption", "times": "3", "values": "as above"}, {"step": "H2* → H2(g)", "times": "3", "values": "as above"}, {"step": "Rh* → Rh(s)", "values": "as above"}]}, "by_thermodynamics": {"about": "Each reactant's most favourable overall reaction by itself or with the film, whatever its rate, among the calculated solids and this network's gases, by rev-vdW-DF2's free energy at 300 °C.", "Rh(CH2CHCHCH2)Cp": {"reaction": "Rh(CH2CHCHCH2)Cp(g) → Rh(s) + 25/4 C(s) + 11/4 CH4(g)", "electronic energy, and free energy at 200, 300 and 400 °C with each gas at 1 bar, in eV": {"rev-vdW-DF2": [-4.74, -5.7, -5.88, -6.05], "r²SCAN+rVV10": [-4.87, -5.83, -6.01, -6.18], "optB88-vdW": [-4.88, -5.84, -6.02, -6.19], "RPBE": [-3.77, -4.73, -4.91, -5.08]}, "agreement": "The functionals agree on the sign at 300 °C, where they differ by up to 1.11 eV, or 19% of its mean size."}, "chd": {"reaction": "chd(g) → 4 C(s) + 2 CH4(g)", "electronic energy, and free energy at 200, 300 and 400 °C with each gas at 1 bar, in eV": {"rev-vdW-DF2": [-2.61, -3.19, -3.29, -3.38], "r²SCAN+rVV10": [-2.76, -3.33, -3.44, -3.53], "optB88-vdW": [-2.65, -3.22, -3.32, -3.42], "RPBE": [-2.14, -2.71, -2.81, -2.91]}, "agreement": "The functionals agree on the sign at 300 °C, where they differ by up to 0.63 eV, or 20% of its mean size."}}, "decomposition_in_the_gas": {"method": "Single points in Gaussian bases in our DFT code, on PBE0-D3(BJ) structures, for the single steps that a search with the learned potential OrbMol-v2 found likeliest. Saddles have transition-state theory's rates, and bonds that break without one a ceiling, from rejoining at every collision. The rates are for 10 Pa of the vapour in 100 Pa of N2, and are forward ones alone, so less is lost where the products rejoin. Surfaces, chains and routes of several steps aren't counted, and can be far faster. Against 5 measured rates of silanes' and aluminium alkyls' eliminations at high pressure, the rates were off by a mean factor of 18.1 in ωB97M-V, 19.8 in PBE0-D3(BJ) and 86.0 in r²SCAN-D4. As free-energy barriers, in ωB97M-V, 8 differences between them of over 0.2 eV (0.68 on average) were 29% off, and 100% had the right sign. So ωB97M-V missed our pass mark (tenfold, with differences under 50% off and 85% right in sign). No transition metal's rate was checked, nor the slowing at low pressure. These rates aren't in the simulation.", "Rh(CH2CHCHCH2)Cp": {"fastest_at_400_°C": "Rh(CH2CHCHCH2)Cp → RhCp + CH2CHCHCH2", "doubts": ["Some of these results are doubtful; see the notes after them."], "log10 of a ceiling on the calculated channels' forward rate per second at 200, 300 and 400 °C": {"ωB97M-V": [-13.3, -7.4, -3.3], "PBE0-D3(BJ)": [-15.5, -9.2, -4.9], "r²SCAN-D4": [-17.8, -11.2, -6.5], "ωB97M(2)": [-20.0, -13.0, -8.1], "CCSD(T)": [-18.4, -11.7, -6.9]}, "notes_on_the_results": {"doubts": ["The fastest channel, Rh(CH2CHCHCH2)Cp → RhCp + CH2CHCHCH2, needs a change of spin, so its real rate may be lower by many powers of ten.", "ωB97M-V's energy of Rh(CH2CHCHCH2)Cp → RhCp + CH2CHCHCH2 is 47 kJ/mol below CCSD(T)'s 361 (both electronic), so the main value is unsure."]}}, "chd": {"fastest_at_400_°C": "chd → cyclo[CH2CHCHCHCHCH] + H", "doubts": ["A molecule with a ring or a multiple bond often falls apart fastest by a shift of hydrogen, a retro-ene step or its ring's opening, which the total lacks."], "log10 of a ceiling on the calculated channels' forward rate per second at 200, 300 and 400 °C": {"ωB97M-V": [-17.9, -11.9, -7.6], "PBE0-D3(BJ)": [-15.8, -10.2, -6.2], "r²SCAN-D4": [-14.8, -9.3, -5.4], "ωB97M(2)": [-18.4, -12.3, -7.9], "CCSD(T)": [-18.5, -12.3, -8.0]}}}}, "simulated_growth": {"about": "Simulated every 25 °C. Growth is the metal's atoms a nm² in the last cycle, and counts from 0.15. It's unlimited, as in chemical vapour deposition, if it's over 30 or if a dose of the precursor by itself still deposits over a quarter as much after 200 to 1,900 s of it, on the shared steps, which lack any traps or routes that this cycle's add. That deposit may then still be changing, by tenfold or more. What one reactant deposits otherwise is named at about that share, and etching is a net loss of the metal. Such rates assume an endless supply of gas. Self-limited growth needn't be saturated, since the cycle may clear the residues that stop a reactant by itself. A window is where growth is self-limited, the metal's share of the deposit is within 9 at.% of the film's, the precursor doesn't go on depositing with its residues, and no foreign solid is named. One is named only if it's favoured at the end of every dose (in unlimited growth, of the precursor's), among the elements and the incomplete set of compounds, nearly all binary, that were calculated. The face also has to hold over one atom a nm² of each of its foreign elements, even if only in whole ligands, so a solid may be favoured within a window too. Of several, the one that gains most for each of its atoms is named, though another may be more stable. Where the cycles swing, and no solid passes that test in all of them, one that passes it in over half of them is named. Wherever growth passed those tests as self-limited, up to five cycles were also run with the precursor's dose 100 times as long, and likewise with that of any co-reactant with Al or Zn. The precursor's part of a deposit is its metal, and that co-reactant's is all the rest. Unless that part was then under 4.5 atoms a nm², or under 7.5 times the usual growth, whole runs followed with the dose 10 and 100 times as long, and one that swings gives its mean. A rise from one length to the next is steep if each usual dose's length adds over 0.15 atoms a nm², and over a quarter of the usual growth. Growth doesn't count as self-limited where that part passes 45 atoms a nm² (80 for the precursor on a metal, with a co-reactant of Si or B, or with one of Al or Zn where the precursor alone deposits under 0.15) with or after a steep rise, even if it then levels off. Where the hundredfold dose gave under 45, but over 13.5 and over 22.5 times the usual growth, a dose 1,000 times as long was run too, which counts only if its own rise is steep. All those runs start from the clean face, which a longer dose can poison sooner, so a rise can be missed. The amounts are given up to 400 °C, and not for the further runs. All four functionals put every checked deposition from a halide, a carbonyl or RuO4 too far uphill, by about half of its enthalpy's mean size, so a lack of growth, or etching, may be false even where they agree.", "doubt": "As the precursor lands, a ligand already lets go of much of its hold on the metal, so its binding includes that, and its first barriers aren't those of the whole molecule. Whether a search finds such a form is partly chance, and can make similar precursors' binding differ by over 2 eV. The precursor's carbon has no sink in the model's main runs, so any that stays shuts the face, and limits the growth by assumption. A lack of deposition by the precursor alone, or a window's upper end, is therefore no sign that it's stable. In the other limit, if its carbon can also become graphite with no barrier, which may be too easy, the precursor alone first goes on depositing at 450 °C in rev-vdW-DF2. Only bare C atoms and chains become graphite, so any other fragments can jam the face, and delay that by over 100 K. ", "rev-vdW-DF2": {"outcomes": {"50 to 325 °C": "self-limited growth, with solid C favoured", "350 to 625 °C": "no growth of Rh, with solid C favoured", "650 °C": "unlimited growth, with solid C favoured"}, "°C": [100, 150, 200, 250, 300, 350, 400], "Rh in a cycle": [1.1, 0.26, 0.27, 0.32, 0.24, 0.15, 0], "Rh from the precursor alone, with no sink for its carbon": [0, 0, 0, 0, 0, 0, 0.0073], "Rh from the precursor alone, if its residues can form solids, and its carbon graphite, with no barrier": [0, 0, 0, 0, 0.0086, 0, 0], "still_changing_in_the_last_cycle": "100 to 125 °C", "earlier_cycles_that_did_grow_where_the_last_doesn't,_if_ten_or_more": {"350 °C": 13}, "where_the_layer_swings_from_cycle_to_cycle_so_that_the_last_ones'_mean_is_given": "375 °C", "C left in broken ligands by its first dose": [12, 13, 14, 15, 15, 16, 16]}, "r²SCAN+rVV10": {"outcomes": {"50 to 75 °C": "self-limited growth", "100 to 150 °C": "self-limited growth, with solid C favoured", "175 to 200 °C": "self-limited growth", "225 to 300 °C": "self-limited growth, with solid C favoured", "325 to 650 °C": "no growth of Rh, with solid C favoured"}, "°C": [100, 150, 200, 250, 300, 350, 400], "Rh in a cycle": [3.1, 0.61, 0.22, 0.23, 0.37, 0.042, 0], "Rh from the precursor alone, with no sink for its carbon": [0, 0, 0, 0, 0, 0, 0], "Rh from the precursor alone, if its residues can form solids, and its carbon graphite, with no barrier": [0, 0, 0, 0, 0.011, 0, 0], "still_changing_in_the_last_cycle": "125 to 150 °C", "earlier_cycles_that_did_grow_where_the_last_doesn't,_if_ten_or_more": {"325 °C": 27}, "C left in broken ligands by its first dose": [15, 15, 15, 16, 17, 17, 18]}, "optB88-vdW": {"outcomes": {"50 °C": "self-limited growth", "75 to 100 °C": "self-limited growth, with solid C favoured", "125 to 200 °C": "no growth of Rh, with solid C favoured", "225 to 350 °C": "self-limited growth, with solid C favoured", "375 to 400 °C": "no growth of Rh, with solid C favoured", "425 to 475 °C": "self-limited growth, with solid C favoured", "500 to 650 °C": "unlimited growth, with solid C favoured"}, "°C": [100, 150, 200, 250, 300, 350, 400], "Rh in a cycle": [0.46, 0.046, 0.12, 0.23, 0.29, 0.25, 0.019], "Rh from the precursor alone, with no sink for its carbon": [0.015, 0, 0, 0, 0, 0, 0.0091], "Rh from the precursor alone, if its residues can form solids, and its carbon graphite, with no barrier": [0.015, 0, 0, 0, 0.0079, 0, 0], "still_changing_in_the_last_cycle": "100 to 125 °C", "earlier_cycles_that_did_grow_where_the_last_doesn't,_if_ten_or_more": {"125 °C": 59, "150 °C": 25, "175 °C": 16, "200 °C": 12, "375 °C": 11}, "C left in broken ligands by its first dose": [7.2, 12, 13, 14, 14, 14, 14]}, "RPBE": {"outcomes": {"50 to 650 °C": "no growth of Rh, with solid C favoured"}, "°C": [100, 150, 200, 250, 300, 350, 400], "Rh in a cycle": [0, 0, 0, 0, 0, 0, 0.0059], "Rh from the precursor alone, with no sink for its carbon": [0, 0, 0, 0, 0, 0, 0], "Rh from the precursor alone, if its residues can form solids, and its carbon graphite, with no barrier": [0, 0, 0, 0.0086, 0, 0.059, 1.7], "C left in broken ligands by its first dose": [4.3, 8.5, 9.8, 11, 10, 8.9, 7.5], "at_400_°C_where_the_cycles_give_no_growth": {"left_on_each_nm2": {"C*": 3.8, "C2*": 0.17}, "most_limiting_step": "C2H2* → C2H2(g), in the dose and purge of chd. Its barrier on the bare face is 2.10 eV. Made ten times faster both ways, it raises the growth a few cycles later from 0.0059 to 0.056, the most of 22 tried that pile up no residue. Over the last 20 of 200 more cycles the mean growth is 0.05 with that haste, and 0.0059 without."}}, "rev-vdW-DF2, if every adsorbate crowds every other": {"50 to 75 °C": "self-limited growth, with solid C favoured", "100 to 600 °C": "no growth of Rh, with solid C favoured", "625 to 650 °C": "unlimited growth, with solid C favoured"}}, "one_simulated_cycle": {"about": "Cycle 100 of rev-vdW-DF2's simulation at 200 °C, on each nm². Only the largest amounts are given.", "doses": [{"dose": "Rh(CH2CHCHCH2)Cp", "gases_given_off_less_taken_up": {"H2(g)": 0.58, "Rh(CH2CHCHCH2)Cp(g)": -0.27, "CpH(g)": 0.15}, "left_after_its_purge": {"CCHCHCHC*": 1.7, "CCHCHCCHC*": 0.85, "CCHCHC*": 0.56, "CHCHC*": 0.18}}, {"dose": "chd", "gases_given_off_less_taken_up": {"chd(g)": -14000000, "C6H6(g)": 14000000, "H2(g)": 14000000, "cyclo[CH2CH2CH2CH2CHCH](g)": 3.5, "CH4(g)": 0.48, "CpH(g)": 0.12, "CH2CHCHCH2(g)": 0.046}, "left_after_its_purge": {"CCHCHCHC*": 1.6, "CCHCHCCHC*": 0.83, "CCHCHC*": 0.32, "CHCHC*": 0.16}}]}, "simulated_window_up_to_400_°C": {"rev-vdW-DF2": "none", "r²SCAN+rVV10": "50 to 75 and 175 to 200 °C", "optB88-vdW": "50 °C", "RPBE": "none", "agreement": "The functionals disagree on whether there is one.", "rev-vdW-DF2, if every adsorbate crowds every other": "none", "what the precursor's own deposition leaves of each window if its carbon can also become graphite with no barrier": {"r²SCAN+rVV10": "50 to 75 and 175 to 200 °C", "optB88-vdW": "50 °C"}, "self-limited growth, without the window's other conditions": {"rev-vdW-DF2": "50 to 325 °C", "r²SCAN+rVV10": "50 to 300 °C", "optB88-vdW": "50 to 100 and 225 to 350 °C", "RPBE": "none"}}}